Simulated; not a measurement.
{"formula": "Fr2NaAmBr6", "space_group": "Fm-3m", "property": "Bader charges", "method": {"name": "r²SCAN+rVV10, with Bader's analysis of the density", "program": "our DFT code", "known_error": "In our tests on over 100 crystals, our DFT code's and VASP's mean charges of an element differed by 0.01 e in the median, and by about 0.3 e at most, in perchlorates, where our DFT code's match a calculation with all the electrons."}, "notes": ["A Bader charge is not an oxidation state: in a salt it's usually smaller, and in an alloy it also counts how the atoms share the space.", "Our own script averages the atoms' charges, and gives any maximum of the density on a bond between two like atoms of a non-metal or metalloid to those atoms.", "The values leave out spin–orbit coupling.", "The remaining notes are on the crystal's structure and ground state.", "Nearly all the compounds of Am and Fr from which the hull is built are copies of like elements' compounds, so a missing competing phase is likelier than usual.", "A partly filled 5f shell has several states in r²SCAN, and a calculation can end in one that is up to 0.1 eV per atom above the lowest, with another gap and another ranking of the magnetic orders. In our tests against measurement, r²SCAN bound trivalent americium too weakly, by about 0.8 eV for each Am atom, and tetravalent by 0.4. So it can make americium divalent where it really isn't.", "The ground state's moments on americium are the spins alone, without the orbital moments that spin–orbit coupling brings. In trivalent americium, the usual kind, the orbital moment cancels the spin, so americium may really have no moment.", "r²SCAN puts the filled 5f levels of americium too high and the empty ones too low, so the real gap may be much wider than r²SCAN's, as it was by 1.5 to 2 eV in our tests of three dioxides.", "With spin–orbit coupling a gap in r²SCAN+rVV10 is usually too narrow, so it needn't be nearer the real one than the gap without.", "r²SCAN+rVV10 can choose the wrong magnetic order, or give one to a crystal that really has none."], "caution": "The crystal's structure or ground state is in some doubt; see the notes after the results.", "structure": {"cell": {"a": 11.372}, "sites": [["Fr", "8c", 0.25, 0.25, 0.25], ["Na", "4a", 0, 0, 0], ["Am", "4b", 0.5, 0.5, 0.5], ["Br", "24e", 0.2505, 0, 0]], "relaxed_in": "r²SCAN+rVV10", "starting_structure": "a guess, made by putting other elements into another crystal's structure, with its cell estimated from like compounds, by learned potentials and a fit to DFT's volumes"}, "values": {"mean_charges_e": {"Fr": 0.88, "Na": 0.87, "Am": 1.87, "Br": -0.75}, "mean_basin_volumes_Å3": {"Fr": 45.5, "Na": 8.9, "Am": 20.2, "Br": 41.2}}, "ground_state": {"method": "r²SCAN+rVV10", "program": "our DFT code", "energy_above_hull_meV_per_atom": 0, "magnetic_order": "ferromagnetic", "kind_of_order_is_decided_in_this_method": false}, "notes_on_the_results": {"notes": ["The remaining notes are on the crystal's structure and ground state.", "The magnetic order is undecided, since the lowest states are too close to rank with confidence. The spins lie 8.0 Å or more apart and hardly couple, so they would be paramagnetic at all but the lowest temperatures.", "A distortion to a lower symmetry strains the crystal by up to 1.0% and shifts atoms by up to 0.02 Å, which is averaged out in the structure that is given."]}, "run_times": {"this_property": ["Our DFT code, r²SCAN+rVV10 single point with Bader charges (10 atoms, 5×5×5 k-mesh, spin-polarised): 29 s on 16 vCPUs (Intel Xeon)."]}}